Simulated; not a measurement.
{"formula": "Cs3NpF7", "space_group": "Cm", "property": "electric field gradients and quadrupole couplings", "method": {"name": "r²SCAN+U (U = 1 eV on Np)", "program": "dft", "known_error": "In our tests on 74 crystals, none a known magnet or with a U, 83 quadrupole couplings lay typically 10% from the measured ones, but small ones can be far off, and in four salts with nearly degenerate d orbitals Fe's Mössbauer splittings were mostly 1.6 to 3 times too large."}, "notes": ["The gradients are for atoms at rest. Vzz is the tensor's principal value of largest size. A coupling is the size of eQVzz/h, for the isotope's tabulated quadrupole moment Q (Stone, IAEA, INDC(NDS)-0833, 2021). A site's number counts its element's sites in the structure's order.", "Spin–orbit coupling is left out, which can move the gradients at and beside Np. In our tests it moved some heavy elements' by next to nothing, and Bi's in Bi₂Se₃ by over half.", "The gradients are those of the magnetic state, whose order, uneven filling of the orbitals or slight distortion can give a site a gradient or an asymmetry that the structure's symmetry forbids. Where it makes a site's atoms differ, the largest is given. An NQR line leaves out the hyperfine field of that order, which would split it.", "The remaining notes are on the crystal's structure and ground state.", "The ground state's moments on neptunium are the spins alone, without the orbital moments that spin–orbit coupling brings. The real moments on neptunium, and their order, may be quite different, or they may vanish.", "With spin–orbit coupling a gap in r²SCAN+U is usually too narrow, so it needn't be nearer the real one than the gap without.", "r²SCAN+U can choose the wrong magnetic order, or give one to a crystal that really has none."], "caution": "The crystal's structure or ground state is in some doubt; see the notes after the results.", "structure": {"cell": {"a": 9.467, "b": 8.974, "c": 7.666, "beta": 124.29}, "sites": [["Cs", "2a", 0, 0, 0], ["Cs", "4b", 0.0001, 0.2611, 0.5079], ["Np", "2a", 0.4579, 0, 0.977], ["F", "2a", 0.1629, 0, 0.7691], ["F", "2a", 0.367, 0, 0.1906], ["F", "2a", 0.6271, 0, 0.8624], ["F", "4b", 0.1262, 0.3291, 0.2117], ["F", "4b", 0.3707, 0.2058, 0.777]], "relaxed_in": "r²SCAN+U (U = 1 eV on Np)", "starting_structure": "a calculated one from the Alexandria database"}, "values": {"sites": {"Cs1": {"Vzz_1e21_V_per_m2": 12.6, "asymmetry": 0.21, "Vzz_axis": "at 79° to its shortest bond (to F)", "isotope": "133Cs", "quadrupole_coupling_size_MHz": 1.04, "highest_NQR_line_MHz": 0.223}, "Cs2": {"Vzz_1e21_V_per_m2": 10.8, "asymmetry": 0.79, "Vzz_axis": "at 65° to its shortest bond (to F)", "isotope": "133Cs", "quadrupole_coupling_size_MHz": 0.896, "highest_NQR_line_MHz": 0.179}, "Np": {"Vzz_1e21_V_per_m2": null}, "F1": {"Vzz_1e21_V_per_m2": 4.27, "asymmetry": 0.15}, "F2": {"Vzz_1e21_V_per_m2": 3.43, "asymmetry": 0.37}, "F3": {"Vzz_1e21_V_per_m2": 3.33, "asymmetry": 0.47}, "F4": {"Vzz_1e21_V_per_m2": 3.31, "asymmetry": 0.4}, "F5": {"Vzz_1e21_V_per_m2": 3.3, "asymmetry": 0.52}}}, "ground_state": {"method": "r²SCAN+U", "program": "dft", "energy_above_hull_meV_per_atom": 0, "magnetic_order": "ferromagnetic", "kind_of_order_is_decided_in_this_method": false}, "notes_on_the_results": {"notes": ["In 10²¹ V/m², Vzz comes out as +1.07 (asymmetry 0.33) at Np. That isn't given as a value, since the f shell may be partly filled, and this calculation can't be relied on for which of its orbitals are filled.", "The remaining notes are on the crystal's structure and ground state.", "The magnetic order is undecided, since the lowest states are too close to rank with confidence.", "The electrons with a U may settle in several states, and this is the lowest that a search found in this cell."]}, "run_times": {"this_property": ["r²SCAN+U single point with electric field gradients (11 atoms, 144 k-points, spin-polarised): 28 s on 16 vCPUs (Intel Xeon)."]}}